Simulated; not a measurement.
{"formula": "Bi2InTaO7", "space_group": "Imma", "property": "infrared spectrum", "method": {"name": "r²SCAN, from the harmonic vibrations at Γ and the Born charges", "program": "dft", "known_error": "In our tests of r²SCAN on 200 measured infrared and Raman lines of 41 crystals, half of the frequencies were within 1.6% and nine in ten within 7%, soft ones worst, but no intensity was compared with a measurement."}, "notes": ["By symmetry, the optical modes are 6Ag + 3B1g + 6B2g + 6B3g, seen in Raman spectra alone; 13B1u + 11B2u + 11B3u, seen in infrared spectra alone; and 7Au, seen in neither.", "Only a few kinds of bond are examined in naming a mode's motion, so it may also stretch others.", "The lines are at their harmonic, transverse frequencies, and a negative one is imaginary. Stability away from Γ wasn't calculated. Intensities are areas, averaged over directions and for a mole of the formula as it's written. A relative one has the largest as 100, and is null where symmetry forbids the line. Brackets give the direction of the field that is absorbed. Only the main shares of the kinetic energy are given.", "The values leave out spin–orbit coupling.", "The remaining notes are on the crystal's structure and ground state.", "With spin–orbit coupling a gap in r²SCAN is usually too narrow, so it needn't be nearer the real one than the gap without."], "caution": "Some of these results are doubtful; see the notes after them.", "values": {"infrared_active_lines": 35, "strongest_line_cm-1": null, "as_calculated_for_the_unstable_structure": {"strongest_line_cm-1": null, "its_intensity_km_per_mol": null, "total_intensity_km_per_mol": 15708, "highest_polar_longitudinal_frequency_cm-1": 730, "lines": [{"frequency_cm-1": -130, "symmetry": "Au", "relative_intensity": null, "raman_active": false, "kinetic_energy": "O 53%, Bi 38%"}, {"frequency_cm-1": -123, "symmetry": "B1u (∥ c)", "relative_intensity": 42, "raman_active": false, "kinetic_energy": "O 69%, Bi 24%"}, {"frequency_cm-1": -119, "symmetry": "B3u (∥ a)", "relative_intensity": 100, "raman_active": false, "kinetic_energy": "O 53%, Bi 43%"}, {"frequency_cm-1": -115, "symmetry": "B2u (∥ b)", "relative_intensity": 58, "raman_active": false, "kinetic_energy": "Bi 43%, O 41%"}, {"frequency_cm-1": -98, "symmetry": "B2u (∥ b)", "relative_intensity": 4, "raman_active": false, "kinetic_energy": "Bi 82%, O 16%"}, {"frequency_cm-1": -91, "symmetry": "Au", "relative_intensity": null, "raman_active": false, "kinetic_energy": "Bi 83%"}, {"frequency_cm-1": -58, "symmetry": "B3u (∥ a)", "relative_intensity": 2, "raman_active": false, "kinetic_energy": "Bi 92%"}, {"frequency_cm-1": -58, "symmetry": "B1u (∥ c)", "relative_intensity": 1, "raman_active": false, "kinetic_energy": "Bi 57%, O 31%"}, {"frequency_cm-1": 66, "symmetry": "B2u (∥ b)", "relative_intensity": 0, "raman_active": false, "kinetic_energy": "Bi 49%, Ta 47%"}, {"frequency_cm-1": 68, "symmetry": "B3u (∥ a)", "relative_intensity": 1, "raman_active": false, "kinetic_energy": "Bi 47%, In 27%, Ta 16%"}, {"frequency_cm-1": 69, "symmetry": "B1u (∥ c)", "relative_intensity": 14, "raman_active": false, "kinetic_energy": "Bi 43%, O 21%, In 21%"}, {"frequency_cm-1": 83, "symmetry": "Au", "relative_intensity": null, "raman_active": false, "kinetic_energy": "Bi 42%, O 26%, In 21%"}, {"frequency_cm-1": 90, "symmetry": "B2u (∥ b)", "relative_intensity": 36, "raman_active": false, "kinetic_energy": "Ta 34%, Bi 28%, O 20%"}, {"frequency_cm-1": 92, "symmetry": "B1u (∥ c)", "relative_intensity": 0, "raman_active": false, "kinetic_energy": "Bi 80%"}, {"frequency_cm-1": 106, "symmetry": "Au", "relative_intensity": null, "raman_active": false, "kinetic_energy": "Ta 44%, In 25%, O 19%"}, {"frequency_cm-1": 115, "symmetry": "B1u (∥ c)", "relative_intensity": 20, "raman_active": false, "kinetic_energy": "O 52%, Bi 28%, In 16%"}, {"frequency_cm-1": 118, "symmetry": "B3u (∥ a)", "relative_intensity": 8, "raman_active": false, "kinetic_energy": "In 55%, Bi 26%"}, {"frequency_cm-1": 121, "symmetry": "B2u (∥ b)", "relative_intensity": 2, "raman_active": false, "kinetic_energy": "O 59%, Ta 19%, Bi 18%"}, {"frequency_cm-1": 131, "symmetry": "B2u (∥ b)", "relative_intensity": 91, "raman_active": false, "kinetic_energy": "O 53%, Ta 42%"}, {"frequency_cm-1": 131, "symmetry": "B3u (∥ a)", "relative_intensity": 22, "raman_active": false, "kinetic_energy": "In 45%, O 24%, Ta 17%"}, {"frequency_cm-1": 151, "symmetry": "B1u (∥ c)", "relative_intensity": 56, "raman_active": false, "kinetic_energy": "O 44%, In 41%"}, {"frequency_cm-1": 154, "symmetry": "B2g", "relative_intensity": null, "raman_active": true, "kinetic_energy": "O 100%"}, {"frequency_cm-1": 171, "symmetry": "B1g", "relative_intensity": null, "raman_active": true, "kinetic_energy": "O 100%"}, {"frequency_cm-1": 180, "symmetry": "B3u (∥ a)", "relative_intensity": 30, "raman_active": false, "kinetic_energy": "O 80%"}, {"frequency_cm-1": 190, "symmetry": "B2g", "relative_intensity": null, "raman_active": true, "kinetic_energy": "O 100%"}, {"frequency_cm-1": 193, "symmetry": "B2u (∥ b)", "relative_intensity": 1, "raman_active": false, "kinetic_energy": "O 83%"}, {"frequency_cm-1": 195, "symmetry": "B1u (∥ c)", "relative_intensity": 26, "raman_active": false, "kinetic_energy": "Bi 46%, In 19%, O 18%"}, {"frequency_cm-1": 198, "symmetry": "B3u (∥ a)", "relative_intensity": 48, "raman_active": false, "kinetic_energy": "O 86%"}, {"frequency_cm-1": 200, "symmetry": "Ag", "relative_intensity": null, "raman_active": true, "kinetic_energy": "O 100%"}, {"frequency_cm-1": 205, "symmetry": "Au", "relative_intensity": null, "raman_active": false, "kinetic_energy": "O 74%"}, {"frequency_cm-1": 207, "symmetry": "B3u (∥ a)", "relative_intensity": 0, "raman_active": false, "kinetic_energy": "O 75%, In 18%"}, {"frequency_cm-1": 220, "symmetry": "B1u (∥ c)", "relative_intensity": 0, "raman_active": false, "kinetic_energy": "Bi 42%, Ta 28%, In 26%"}, {"frequency_cm-1": 241, "symmetry": "B1u (∥ c)", "relative_intensity": 7, "raman_active": false, "kinetic_energy": "O 62%, In 26%"}, {"frequency_cm-1": 249, "symmetry": "B2u (∥ b)", "relative_intensity": 57, "raman_active": false, "kinetic_energy": "In 54%, O 20%, Ta 15%"}, {"frequency_cm-1": 259, "symmetry": "Au", "relative_intensity": null, "raman_active": false, "kinetic_energy": "In 42%, Ta 25%, O 17%"}, {"frequency_cm-1": 263, "symmetry": "B2u (∥ b)", "relative_intensity": 8, "raman_active": false, "kinetic_energy": "O 96%"}, {"frequency_cm-1": 273, "symmetry": "B3u (∥ a)", "relative_intensity": 40, "raman_active": false, "kinetic_energy": "O 47%, Ta 29%"}, {"frequency_cm-1": 281, "symmetry": "B3g", "relative_intensity": null, "raman_active": true, "kinetic_energy": "O 100%"}, {"frequency_cm-1": 286, "symmetry": "B1u (∥ c)", "relative_intensity": 34, "raman_active": false, "kinetic_energy": "O 64%, In 29%"}, {"frequency_cm-1": 305, "symmetry": "B1u (∥ c)", "relative_intensity": 27, "raman_active": false, "kinetic_energy": "Ta 69%, O 22%"}, {"frequency_cm-1": 322, "symmetry": "Ag", "relative_intensity": null, "raman_active": true, "kinetic_energy": "O 100%"}, {"frequency_cm-1": 327, "symmetry": "B3g", "relative_intensity": null, "raman_active": true, "kinetic_energy": "O 100%"}, {"frequency_cm-1": 342, "symmetry": "B1g", "relative_intensity": null, "raman_active": true, "kinetic_energy": "O 100%"}, {"frequency_cm-1": 361, "symmetry": "B1u (∥ c)", "relative_intensity": 5, "raman_active": false, "kinetic_energy": "O 94%"}, {"frequency_cm-1": 369, "symmetry": "B3g", "relative_intensity": null, "raman_active": true, "kinetic_energy": "O 100%"}, {"frequency_cm-1": 387, "symmetry": "Ag", "relative_intensity": null, "raman_active": true, "kinetic_energy": "O 100%"}, {"frequency_cm-1": 407, "symmetry": "B2g", "relative_intensity": null, "raman_active": true, "kinetic_energy": "O 100%"}, {"frequency_cm-1": 454, "symmetry": "B3g", "relative_intensity": null, "raman_active": true, "kinetic_energy": "O 100%"}, {"frequency_cm-1": 464, "symmetry": "Ag", "relative_intensity": null, "raman_active": true, "kinetic_energy": "O 100%"}, {"frequency_cm-1": 464, "symmetry": "B2g", "relative_intensity": null, "raman_active": true, "kinetic_energy": "O 100%"}, {"frequency_cm-1": 483, "symmetry": "Ag", "relative_intensity": null, "raman_active": true, "kinetic_energy": "O 100%"}, {"frequency_cm-1": 488, "symmetry": "B3u (∥ a)", "relative_intensity": 51, "raman_active": false, "kinetic_energy": "O 96%"}, {"frequency_cm-1": 495, "symmetry": "B1u (∥ c)", "relative_intensity": 44, "raman_active": false, "kinetic_energy": "O 96%", "motion": "stretches Ta–O"}, {"frequency_cm-1": 524, "symmetry": "B2g", "relative_intensity": null, "raman_active": true, "kinetic_energy": "O 100%"}, {"frequency_cm-1": 525, "symmetry": "B2u (∥ b)", "relative_intensity": 26, "raman_active": false, "kinetic_energy": "O 96%", "motion": "stretches Ta–O"}, {"frequency_cm-1": 535, "symmetry": "B1g", "relative_intensity": null, "raman_active": true, "kinetic_energy": "O 100%", "motion": "stretches Ta–O"}, {"frequency_cm-1": 553, "symmetry": "B3u (∥ a)", "relative_intensity": 15, "raman_active": false, "kinetic_energy": "O 96%"}, {"frequency_cm-1": 579, "symmetry": "Au", "relative_intensity": null, "raman_active": false, "kinetic_energy": "O 98%", "motion": "stretches Ta–O"}, {"frequency_cm-1": 600, "symmetry": "B3g", "relative_intensity": null, "raman_active": true, "kinetic_energy": "O 100%", "motion": "stretches Ta–O"}, {"frequency_cm-1": 646, "symmetry": "B2u (∥ b)", "relative_intensity": 53, "raman_active": false, "kinetic_energy": "O 99%", "motion": "stretches Ta–O"}, {"frequency_cm-1": 668, "symmetry": "B2g", "relative_intensity": null, "raman_active": true, "kinetic_energy": "O 100%", "motion": "stretches Ta–O"}, {"frequency_cm-1": 749, "symmetry": "Ag", "relative_intensity": null, "raman_active": true, "kinetic_energy": "O 100%", "motion": "stretches Ta–O"}, {"frequency_cm-1": 910, "symmetry": "B3g", "relative_intensity": null, "raman_active": true, "kinetic_energy": "O 100%", "motion": "stretches Ta–O"}]}}, "structure": {"cell": {"a": 7.487, "b": 7.577, "c": 10.688}, "sites": [["Bi", "4a", 0, 0, 0], ["Bi", "4c", 0.25, 0.25, 0.25], ["In", "4d", 0.25, 0.25, 0.75], ["Ta", "4b", 0, 0, 0.5], ["O", "4e", 0, 0.25, 0.1296], ["O", "4e", 0, 0.25, 0.4536], ["O", "4e", 0, 0.25, 0.8493], ["O", "16j", 0.1947, 0.0258, 0.6258]], "relaxed_in": "r²SCAN", "starting_structure": "a calculated one from the Materials Project"}, "ground_state": {"method": "r²SCAN", "program": "dft", "energy_above_hull_meV_per_atom": 54, "magnetic_order": "none"}, "notes_on_the_results": {"notes": ["The mode at 119i cm⁻¹ would give the strongest line if its frequency were real. The second strongest line, at 131 cm⁻¹, is 91% as strong as the strongest, so a small error could make them change places. No line or strength counts as a value, since the structure is unstable.", "The Born charges, as means over directions and each element's atoms, are 5.01 for Bi, 3.64 for In, 7.96 for Ta and −3.09 for O. A line's dipole needn't follow from the mean Born charges, since their principal values run from 4.17 to 6.02 for Bi, from 5.93 to 9.05 for Ta and from −6.00 to −1.82 for O.", "An imaginary frequency means that in r²SCAN the crystal would distort along that vibration. Moving the atoms along the vibration at 130i cm⁻¹ would lower the space group to I2_12_12_1.", "The remaining notes are on the crystal's structure and ground state.", "Without spin–orbit coupling, a wide gap in r²SCAN of an oxide of Bi is typically within about 10% of the measured edge of absorption."]}, "run_times": {"this_property": ["r²SCAN DFPT Γ-point phonons, permittivity and Born charges with their ground state (22 atoms, 48 k-points, further k-points of its own for the field's response): 95 s on 16 vCPUs (Intel Xeon)."]}}